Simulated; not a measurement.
{"material": "amorphous Sn₈₀Ge₂₀ oxide", "nominal_atomic_percent": {"Ge": 6.67, "O": 66.67, "Sn": 26.67}, "how_its_cells_were_made": "The learned potential PET-MAD-S 1.6 cooled 6 melts of about 102 atoms (starting temperature 3300 to 3800 K) at 72 to 84 K/ps, with its pressure corrected to DFT's, to 45% of their starting temperature, and then to 300 K in a few ps. VASP, in r²SCAN+rVV10 without spin, then relaxed each glass's atoms and volume at 0 K. Springs kept the hot anions from pairing. So fast a quench leaves more disorder than a real glass has, and the composition may really crystallise or unmix.", "cell": "Number 3 of 6. One cell's values scatter about the glass's.", "atoms_in_the_cell": {"Ge": 6, "O": 66, "Sn": 27}, "structure": {"method": "A learned potential's quench, last relaxed in r²SCAN+rVV10 by our DFT code.", "cubic_cell_side_angstrom": 10.837, "positions_angstrom": {"Ge": [[2.66, 10.65, 7.08], [6.96, 3.37, 2.8], [6.41, 5.19, 9.55], [0.09, 0.96, 3.69], [10.53, 7.1, 6.42], [4.95, 9.88, 0.92]], "O": [[7.43, 0.38, 5.96], [9.46, 2.83, 7.68], [10.37, 2.97, 10.78], [7.39, 1.57, 3.29], [0.09, 7.61, 8.07], [0.02, 8.88, 10.39], [9.34, 6.25, 0.77], [1.25, 10.71, 3.02], [2.71, 8.74, 4.49], [3.45, 9.5, 1.8], [9.95, 5.03, 9.35], [8.53, 9.62, 0.65], [5.67, 2.89, 1.58], [1.18, 0.25, 0.28], [2.38, 0.65, 5.5], [10.64, 8.31, 5.04], [1.93, 4.62, 8.74], [6.07, 0.18, 1.63], [6.96, 5.57, 5.66], [6.1, 3.28, 4.39], [4.26, 0.66, 0.29], [6.01, 7.6, 8.61], [9.05, 3.45, 4.89], [4.31, 6.38, 5.99], [6.07, 8.43, 1.51], [3.54, 4.2, 3.89], [6.56, 1.01, 8.84], [2.43, 2.86, 0.6], [3.54, 0.87, 8.21], [3.83, 5.13, 1.16], [7.51, 5.45, 8.16], [4.68, 1.52, 5.98], [10.05, 0.41, 5.05], [8.06, 1.44, 0.56], [1.09, 10.11, 7.42], [0.9, 2.54, 3.89], [7.24, 3.77, 10.25], [10.02, 5.37, 6.38], [9.63, 0.5, 9.26], [4.76, 5.11, 9.13], [7.98, 9.5, 3.63], [3.67, 1.7, 3.38], [1.56, 3.86, 6.05], [6.24, 5.16, 2.74], [0.97, 8.16, 2.14], [9.03, 10.09, 7.3], [3.03, 6.9, 8.4], [0.57, 5.61, 3.48], [6.37, 8.48, 5.8], [6.93, 2.81, 7.1], [4.66, 6.99, 3.55], [9.85, 0.87, 2.26], [4.03, 7.41, 0.03], [4.94, 10.22, 4.24], [8.54, 3.77, 2.21], [8.79, 7.73, 6.35], [2.81, 9.56, 9.77], [1.42, 6.73, 10.73], [1.45, 6.62, 5.92], [3.86, 9.29, 7.0], [5.64, 9.53, 10.11], [4.01, 3.8, 6.69], [6.67, 6.33, 0.08], [1.26, 1.85, 8.82], [8.68, 7.94, 9.24], [4.67, 2.66, 9.7]], "Sn": [[3.07, 10.57, 3.57], [10.36, 6.91, 10.03], [4.22, 8.44, 8.93], [6.09, 1.08, 4.7], [4.55, 8.33, 5.17], [5.08, 2.31, 7.8], [2.99, 2.63, 5.19], [10.12, 1.0, 0.26], [1.23, 7.44, 3.9], [5.27, 5.21, 4.56], [8.86, 9.64, 5.34], [6.15, 1.69, 10.77], [3.04, 5.72, 10.15], [0.02, 4.21, 4.73], [8.26, 4.2, 6.56], [3.7, 3.28, 2.01], [1.79, 8.89, 0.53], [5.22, 6.6, 1.62], [0.22, 3.46, 8.85], [7.3, 8.34, 10.59], [8.24, 1.14, 7.72], [8.95, 4.37, 0.38], [10.44, 9.58, 8.58], [7.05, 7.12, 7.02], [2.75, 5.44, 7.0], [7.98, 10.78, 2.15], [2.68, 1.32, 10.12]]}}, "density": {"method": "The volume that VASP's r²SCAN+rVV10 gave after the learned potential's quench.", "known_error": "It was 4% from the measured density (root mean square) in 45 oxide glasses and dense films.", "g_per_cm3": 6.13}, "thermal_conductivity": {"method": "Calculated by the harmonic theory of Allen and Feldman, in r²SCAN+rVV10 without spin, by our plane-wave PAW DFT code. That relaxed the cell's atoms again at its volume, to 0.003 eV/Å, and found its force constants by perturbation theory, at 500 eV and Γ. They were interpolated to 4×4×4 wavevectors, with the long-ranged forces of the Born charges. A mode's diffusivity sums its couplings to the others by the heat flux, and we gave that sum's delta function a Gaussian's standard deviation of 1.1 meV, which is four spacings of the lower half of the modes. The modes have Bose–Einstein statistics, and the structure is frozen at every temperature. Anharmonicity, the long free paths of sound waves, any electrons' heat and a film's interfaces are left out.", "known_error": "It usually reads low, and it failed its check on films. For about 55 bulk oxide glasses at room temperature, it gave a median 0.8 of the measured value, and 0.65 to 1.1 for eight in ten. About a quarter of those were measured as diffusivities, which we multiplied by our own heat capacities. For 19 oxide and nitride films the median was 0.8 too, but that range was 0.5 to 1.6, and it predicted the changes between one laboratory's films no better than assuming none. In–Zn and In–Ga–Zn oxides read 0.45 to 0.75, and no oxide of Hf or Zr could be checked. Other temperatures are nearly unchecked, and the cold values can be much lower still, as Si₃N₄'s was at 100 K.", "at_300_k_w_per_m_k": 0.763, "along_x_y_and_z_at_300_k_w_per_m_k": [0.732, 0.824, 0.735], "by_temperature_w_per_m_k": {"100 K": 0.426, "150 K": 0.561, "200 K": 0.653, "250 K": 0.718, "300 K": 0.763, "400 K": 0.82, "500 K": 0.852, "600 K": 0.87}}, "dielectric_response": {"method": "Perturbation theory in r²SCAN+rVV10 by our DFT code, on a shifted 2×2×2 mesh, with the ions' part from the harmonic modes at Γ. One soft mode can dominate that part in a cell.", "known_error": "These weren't themselves checked against measurements. In 356 oxide cells both constants were a median 2% above those of a method in VASP, whose static constant erred by about 25% against measured oxides. That one was 1.6 to 1.8 times too high for five of nine films with much La or Zr, and only 0.4 to 0.6 of the four highest measured constants, those of Nb₂O₅, SrTa₂O₆, LaLuO₃ and a bismuth borate.", "electronic_dielectric_constant": 4.08, "static_dielectric_constant": 17.7, "mean_born_charges_e": {"Ge": 3.65, "O": -2.02, "Sn": 4.13}}, "run_times": ["r²SCAN+rVV10 relaxation, perturbation theory with a field and Allen–Feldman sums in our DFT code (99 atoms): 590 s on 16 vCPUs (AMD EPYC)."]}